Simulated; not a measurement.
{"formula": "TaCuSi2", "space_group": "P4/nmm", "property": "orbital make-up of the electronic states", "method": {"name": "r²SCAN, with Löwdin's projections of the states", "program": "our DFT code", "known_error": "In our tests on 61 crystals, our DFT code and VASP agreed within 0.05 eV on a centre and 1 point on a share nine times in ten, but another choice of orbitals often changes a share by 10 to 60% of itself, and typically moves a centre by 0.1 eV, or by 0.3 for an early metal's d and 0.7 for a metal's p."}, "notes": ["Our DFT code projects the states on free atoms' orbitals, made orthogonal by Löwdin's method, and our own script averages over energy, so counts and shares are approximate.", "A shell's centre is the mean energy of the middle 80% of its filled states, over all its element's atoms, and its marks are the means around their 10% and 90% points. Its count includes its share of the bonds, so a formally empty shell has one too.", "Energies are from the Fermi level, and states are counted down to −12 eV, or −17 for Ta 5d and Si 3p. A shell may have gaps between its marks, so its centre is a mean and needn't be a level. Weight in a distant band can pull a mark far out, and the centre too.", "Densities of states are of both spins, and are converged to about 5%, except beside narrow peaks and in dips. Those at the Fermi level are averaged over about 0.1 eV, so beside a steep edge they take in its tail.", "The rest of the states lies in shells that aren't named, such as most elements' outer s, or in no orbital, as between the atoms. Most metals' empty p shells aren't projected on, so their neighbours' counts and shares take in part of that weight.", "These states are calculated without spin–orbit coupling, which would split Ta 5d."], "values": {"filled_shells": {"Ta 5d": {"electrons_per_atom": 4.5, "centre_eV": -3.31, "lower_mark_eV": -7.8, "upper_mark_eV": -0.9}, "Cu 3d": {"electrons_per_atom": 9.7, "centre_eV": -4.35, "lower_mark_eV": -5.8, "upper_mark_eV": -2.8}, "Si 3p": {"electrons_per_atom": 2.9, "centre_eV": -4.66, "lower_mark_eV": -9.0, "upper_mark_eV": -1.8}}, "states_at_the_fermi_level_per_eV_per_atom": 0.16, "mean_states_per_eV_per_atom_in_ranges_from_the_fermi_level": {"−1.5 to 0 eV": 0.26, "−0.3 to 0 eV": 0.17, "0 to 0.3 eV": 0.18, "0 to 1.5 eV": 0.3}, "shares_at_the_fermi_level_percent": {"Ta 5d": 70, "Si 3p": 18, "Cu 3d": 5, "the rest": 8}, "states_at_the_fermi_level_per_eV_per_atom_of_its_element": {"Ta 5d": 0.45, "Cu 3d": 0.033, "Si 3p": 0.057}}, "structure": {"origin_choice": 2, "cell": {"a": 3.57, "c": 8.708}, "sites": [["Ta", "2c", 0.25, 0.25, 0.274], ["Cu", "2a", 0.75, 0.25, 0], ["Si", "2b", 0.75, 0.25, 0.5], ["Si", "2c", 0.25, 0.25, 0.8162]], "relaxed_in": "r²SCAN", "starting_structure": "a calculated one from the Alexandria database"}, "ground_state": {"method": "r²SCAN", "program": "our DFT code", "energy_above_hull_meV_per_atom": 0, "magnetic_order": "none"}, "notes_on_the_results": {"notes": ["Within 1.5 eV of the Fermi level the density of states, per eV and atom and averaged over about 0.1 eV, is highest (0.60) at −1.45 eV. Within 1.5 eV of the Fermi level it is lowest (0.15) at −0.70 eV."]}, "run_times": {"this_property": ["Our DFT code, r²SCAN single point with density of states (8 atoms, 400 k-points, 2,592-point k-mesh for the density of states): 32 s on 4 vCPUs (AMD EPYC)."]}}